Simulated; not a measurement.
{"formula": "CaMg5S6", "space_group": "C2/m", "property": "lattice thermal conductivity", "of": {"temperature_K": 300}, "method": {"name": "the phonons' Boltzmann equation with three-phonon, four-phonon and isotope scattering, and wave-like tunnelling between branches, on forces from r²SCAN", "program": "The DFT code, phono3py 4.13 and FourPhonon 1.3, with our own scripts for the force constants", "known_error": "In our test of r²SCAN near 300 K on 44 crystals that are bonded in three dimensions, it lay typically 13% above single crystals' measured values and 50% above polycrystals', and one in ten was off by a factor of 2."}, "notes": ["Ca and Mg are ordered here on sites with like surroundings, over which a real sample may mix them at random. The conductivity is the ordered model's. Scattering by disorder is left out, so the disordered alloy's may be several times lower, above all where it mixes unlike masses.", "The conductivity is a mean over directions, for the perfect lattice as it is at 0 K, whether or not that survives to this temperature.", "The force constants were fitted to the forces in 118 randomly displaced supercells, with Born charges found by perturbation theory with r²SCAN.", "The strongest bonds set the cubic forces' share, which says little of a loosely held atom.", "The carriers' medians are weighted by the heat that each mode carries, and that of the free path needn't be the product of the other two. These medians follow whichever modes still carry the heat, so more scattering can raise them.", "Branches are counted from the lowest at each wavevector.", "The phonons' mesh has 810 wavevectors, and a listed mode's share of the heat is that of all its equivalent wavevectors together. The modes nearest Γ also stand for the longer waves that the mesh misses, so their shares, and those of the lowest frequencies, depend on the mesh.", "Tunnelling between branches is in the conductivity, and is left out of the shares of the heat and of the medians.", "This cell is nearly made up of copies of a smaller one, whose branches it folds together, so tunnelling's share isn't settled. In our test, on structures that a learned potential relaxed and with its forces, practically pure MgO, Si and AlN in cells of 16 to 64 atoms got 11 to 25% less conductivity than in their own cells, and up to 22% of it counted as tunnelling, against under 1%.", "An element's sites are numbered in the order in which the structure lists them.", "Wavevectors q are in the reciprocal axes of the conventional cell.", "The remaining notes are on the crystal's structure and ground state.", "The gap in r²SCAN is typically 20 to 30% too narrow, by our tests."], "values": {"conductivity_W_per_m_K": 6.4, "conductivity_by_axis_W_per_m_K": {"a": 6.5, "b": 5.9, "c": 6.8}, "principal_conductivities_W_per_m_K": [5.9, 6.4, 6.9], "isotopically_pure_conductivity_W_per_m_K": 6.5, "conductivity_in_100_nm_grains_W_per_m_K": 4.6, "conductivity_by_axis_within_one_100_nm_grain_W_per_m_K": {"a": 4.8, "b": 4.3, "c": 4.8}, "frequency_below_which_heat_is_carried_in_100_nm_grains_cm-1": {"50%": 119, "90%": 251}, "percent_of_heat_by_the_lowest_three_branches_in_100_nm_grains": 59, "lattice_thermal_diffusivity_mm2_per_s": 3.2, "isochoric_heat_capacity_MJ_per_m3_K": 2.02, "heat_carriers": {"median_free_path_nm": 22, "median_speed_km_per_s": 3.8, "median_lifetime_ps": 4.8, "percent_of_heat_capacity_that_carries_half_the_heat": 1.3}, "frequency_below_which_heat_is_carried_cm-1": {"50%": 96, "90%": 229}, "percent_of_heat_by_frequency_cm-1": {"0 to 50": 25, "50 to 100": 28, "100 to 150": 24, "150 to 200": 10, "200 to 250": 6, "250 to 300": 4, "over 300": 3}, "percent_of_heat_by_branch": {"1": 21, "2": 26, "3": 23, "4": 3, "5": 3, "6": 2, "7 to 36": 22}, "modes_that_carry_the_most_heat": [{"branch": 1, "at": "q = (1/9, 0, −1/9)", "equivalent_wavevectors": 2, "frequency_cm-1": 30, "speed_km_per_s": 4.2, "lifetime_ps": 140, "percent_of_heat": 3.6}, {"branch": 2, "at": "q = (0, 1/5, 0)", "equivalent_wavevectors": 2, "frequency_cm-1": 26, "speed_km_per_s": 4.4, "lifetime_ps": 120, "percent_of_heat": 3.4}, {"branch": 3, "at": "q = (0, 0, 1/9)", "equivalent_wavevectors": 2, "frequency_cm-1": 45, "speed_km_per_s": 7.4, "lifetime_ps": 42, "percent_of_heat": 3.3}, {"branch": 3, "at": "q = (1/9, 0, 0)", "equivalent_wavevectors": 2, "frequency_cm-1": 45, "speed_km_per_s": 7.3, "lifetime_ps": 32, "percent_of_heat": 2.5}, {"branch": 2, "at": "q = (0, 1/5, 1/9)", "equivalent_wavevectors": 4, "frequency_cm-1": 37, "speed_km_per_s": 4.3, "lifetime_ps": 52, "percent_of_heat": 2.4}, {"branch": 2, "at": "q = (1/9, 0, −1/9)", "equivalent_wavevectors": 2, "frequency_cm-1": 30, "speed_km_per_s": 4.2, "lifetime_ps": 90, "percent_of_heat": 2.4}, {"branch": 2, "at": "q = (1/9, 0, 1/9)", "equivalent_wavevectors": 2, "frequency_cm-1": 44, "speed_km_per_s": 4.3, "lifetime_ps": 68, "percent_of_heat": 1.4}, {"branch": 3, "at": "q = (0, 1/5, 0)", "equivalent_wavevectors": 2, "frequency_cm-1": 44, "speed_km_per_s": 7.3, "lifetime_ps": 17, "percent_of_heat": 1.4}], "heat_capacity_weighted_anharmonic_linewidth_percent_of_frequency": 1.8, "cubic_forces_at_classical_thermal_displacements_percent_of_harmonic": 18, "four_phonon_percent_of_heat_carrying_phonons_scattering": 14, "tunnelling_percent_of_conductivity": null}, "structure": {"cell": {"a": 6.482, "b": 11.235, "c": 6.477, "beta": 109.46}, "sites": [["Ca", "2a", 0, 0, 0], ["Mg", "2d", 0, 0.5, 0.5], ["Mg", "4g", 0, 0.3324, 0], ["Mg", "4h", 0, 0.1666, 0.5], ["S", "4i", 0.2592, 0, 0.7395], ["S", "8j", 0.2408, 0.3267, 0.7446]], "relaxed_in": "r²SCAN", "starting_structure": "a calculated one from the Alexandria database"}, "ground_state": {"method": "r²SCAN", "program": "dft", "energy_above_hull_meV_per_atom": 22, "magnetic_order": "none"}, "notes_on_the_results": {"notes": ["The direction of the lowest principal value lies along b.", "The conductivity would be 22% higher without four-phonon scattering, and 1% higher in the relaxation-time approximation.", "Our own correction for the longest sound waves, which phono3py's mesh samples poorly, gives 10% of the conductivity.", "The grains' walls are taken to scatter every phonon. The conductivity in grains includes 0.71 W/(m K) of tunnelling, which was calculated again with the walls' scattering added to the modes' widths. The values by axis within one grain include tunnelling.", "Tunnelling isn't calculated again for the mean values without four-phonon scattering and with one isotope of each element, but is held at 0.71 W/(m K).", "By the fitted force constants, the lowest optical mode at Γ is 158 cm⁻¹, with 60% of its kinetic energy on S (50% on S2) and 40% on Mg (34% on Mg2); and the lowest mode of the waves that double the cell, at q = (0, 0, 1/2), is 107 cm⁻¹, moving the atoms mostly along b, with 51% of its kinetic energy on S (37% on S2 and 14% on S1), 27% on Mg (26% on Mg2) and 22% on Ca. A mode can be low because its atoms are heavy, so these shares needn't show which atom is held most loosely.", "A separate calculation of its harmonic spectrum, by frozen waves, found no imaginary mode at its own wavevectors."]}, "run_times": {"this_property": ["Drawing of randomly displaced supercells: 2 s on 4 vCPUs (AMD EPYC).", "r²SCAN single point, 116 runs: from 7 s (36 atoms, 12 k-points) to 23 s (60 atoms, 9 k-points) on 16 vCPUs, summing to 21 min.", "r²SCAN single point, 6 runs (36 atoms, 9 k-points): 17 to 21 s each on 4 vCPUs (AMD EPYC), summing to 1.9 min.", "r²SCAN DFPT permittivity and Born charges with their ground state (12 atoms, 36 k-points, further k-points of its own for the field's response): 19 s on 16 vCPUs (AMD EPYC).", "phono3py and FourPhonon, phonon Boltzmann transport with three-phonon scattering and randomly sampled four-phonon processes, after a fit of force constants to given forces (12 atoms, 810 three-phonon q-points): 5.2 min on 16 vCPUs (AMD EPYC).", "Together these used 7.2 vCPU-hours."]}}